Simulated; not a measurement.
{"formula": "LaSn3Se6", "space_group": "P2_1/m", "property": "relaxed structure and formation energy", "method": {"name": "r²SCAN+rVV10", "program": "dft"}, "notes": ["The values with spin–orbit coupling rest on a further run, with no atom moved. All the others leave it out.", "The hull is built from a list of measured and predicted phases of these elements, in the same method. Most of those were relaxed by a learned potential and then loosely by DFT, which in a few left the potential's cell as it was.", "The states at the Fermi level are averaged over about 0.1 eV.", "A label such as Sn1 counts that element's sites, in the structure's order.", "The formation energy is relative to double hcp La, grey Sn and trigonal Se.", "Our list of phases has no other structure of this formula, so none was compared."], "values": {"formation_energy_eV_per_atom": -0.871, "energy_above_hull_meV_per_atom": 73, "cohesive_energy_eV_per_atom": 3.95, "band_gap_eV": 0.0, "states_at_fermi_level_per_eV_per_atom": 0.28, "unenhanced_sommerfeld_coefficient_mJ_per_K2_per_mol_of_atoms": 0.67, "density_g_per_cm3": 5.96, "volume_Å3_per_atom": 26.97, "magnetic_order": "none", "formation_energy_with_spin_orbit_eV_per_atom": -0.866, "band_gap_with_spin_orbit_eV": 0.0, "states_at_fermi_level_with_spin_orbit_per_eV_per_atom": 0.28, "dimensions_of_bonding": 3, "is_polar": false, "nearest_neighbours_Å": {"Sn–Se": 2.62, "La–Se": 3.05}, "neighbours": {"La": "9 Se (8 at 3.05 to 3.36 and 1 at 3.83 Å)", "Sn1": "5 Se (1 at 2.71, 2 at 2.80 and 2 at 3.21 Å) [1 more Se at 3.65 Å]", "Sn2": "6 Se (2 at 2.62, 2 at 2.67 and 2 at 3.08 Å)", "Sn3": "6 Se at 2.65 to 2.93 Å [SnSe₆ octahedron, uneven bonds, angles 79 to 99°]", "Se1": "3 Sn (1 at 2.71 and 2 at 2.79 Å)", "Se2": "3 Sn (2 at 2.67 and 1 at 2.91 Å) and 1 La at 3.36 Å", "Se3": "3 Sn (1 at 2.62 and 2 at 2.80 Å) and 1 La at 3.83 Å", "Se4": "3 Sn (1 at 2.62 and 2 at 3.08 Å) and 2 La at 3.13 Å", "Se5": "3 Sn (1 at 2.65 and 2 at 3.21 Å) and 2 La at 3.05 Å", "Se6": "2 Sn at 2.93 Å and 3 La (2 at 3.10 and 1 at 3.15 Å)"}, "shortest_distances_of_other_pairs_Å": {"Sn–Sn": 3.74}, "lowest_mixture_of_other_formulas": [{"formula": "La2SnSe5", "space_group": "Pbam", "share_of_atoms": 0.4, "formation_energy_eV_per_atom": -1.667, "structure_is_by_analogy": true}, {"formula": "SnSe2", "space_group": "P-3m1", "share_of_atoms": 0.3, "formation_energy_eV_per_atom": -0.443, "structure_is_from": "the Materials Project"}, {"formula": "SnSe", "space_group": "Pnma", "share_of_atoms": 0.3, "formation_energy_eV_per_atom": -0.478, "structure_is_from": "the Materials Project"}], "energy_above_that_mixture_meV_per_atom": 73}, "structure": {"cell": {"a": 12.012, "b": 4.096, "c": 12.327, "beta": 117.2}, "sites": [["La", "2e", 0.2218, 0.25, 0.0698], ["Sn", "2e", 0.3675, 0.25, 0.4946], ["Sn", "2e", 0.6326, 0.25, 0.1635], ["Sn", "2e", 0.9414, 0.25, 0.7111], ["Se", "2e", 0.1284, 0.25, 0.4608], ["Se", "2e", 0.2106, 0.25, 0.7925], ["Se", "2e", 0.5556, 0.25, 0.331], ["Se", "2e", 0.5822, 0.25, 0.9326], ["Se", "2e", 0.7302, 0.25, 0.7305], ["Se", "2e", 0.9744, 0.25, 0.0984]], "relaxed_in": "r²SCAN+rVV10", "before_relaxation": {"source": "a calculated one from the Alexandria database", "space_group": "P2_1/m", "cell": {"a": 12.164, "b": 4.137, "c": 12.33, "beta": 115.51}, "sites": [["La", "2e", 0.2185, 0.25, 0.0641], ["Sn", "2e", 0.3597, 0.25, 0.4829], ["Sn", "2e", 0.6281, 0.25, 0.1631], ["Sn", "2e", 0.9458, 0.25, 0.713], ["Se", "2e", 0.1243, 0.25, 0.4583], ["Se", "2e", 0.214, 0.25, 0.7964], ["Se", "2e", 0.5578, 0.25, 0.3432], ["Se", "2e", 0.5852, 0.25, 0.9306], ["Se", "2e", 0.7365, 0.25, 0.738], ["Se", "2e", 0.9743, 0.25, 0.0961]]}}, "notes_on_the_results": {"notes": ["DFT reaches this structure both by itself and after a learned potential has taken the relaxation's first steps. No distortion of lower symmetry was looked for, except any that an order of spins or orbitals brings, so the crystal may be unstable against one.", "Through its 9 Se, La shares faces with 2 La and 2 Sn, edges with 2 La and 5 Sn, and corners with 8 Sn. Through its 5 Se, Sn1 shares edges with 1 La and 4 Sn, and corners with 4 La and 2 Sn (Sn–Se–Sn 120°). Through its 6 Se, Sn2 shares a face with 1 La, edges with 2 La and 4 Sn, and corners with 2 La and 4 Sn (Sn–Se–Sn 120 to 130°). Through its 6 Se, Sn3 shares a face with 1 La, edges with 2 La and 4 Sn, and corners with 2 La and 2 Sn (Sn–Se–Sn 130°).", "The strongest bonds, judged by their lengths, form a three-dimensional network, which would be layers without the Sn–Se bonds of 3.08 Å or more.", "No lower state came from starting with parallel spins.", "It has no gap, as the valence and conduction bands overlap, by at least 0.51 eV.", "With spin–orbit coupling it has no gap, as the valence and conduction bands overlap by at least 0.51 eV. Without it there is none, as they overlap by at least 0.51 eV. The two overlaps come from different k-points, so a change in them needn't all be the coupling's."], "on_the_method": {"known_error": "On compounds with a large volume per atom in our tests, it missed measured formation enthalpies by 0.06 eV per atom and volumes by 1.7% on average. Its competing phases and elements may have used any of our builds. Put on one zero, their energies agreed within 0.13 meV per atom in nine of ten, but about one magnetic run in fifty ended in another state."}}, "run_times": {"relaxation_and_ground_state": ["The learned potential PET-MAD, first guess at the structure, which DFT may not use (20 atoms): 12 s on 4 vCPUs (Intel Xeon).", "r²SCAN+rVV10 single point, 5 runs (20 atoms): from 12 s (18 k-points, spin-polarised) to 20 s (81 k-points, spin-polarised, light settings) on 16 vCPUs (AMD EPYC), summing to 81 s.", "r²SCAN+rVV10 relaxation, 4 runs (20 atoms): from 24 s (32 k-points, 7 steps) to 1.9 min (81 k-points, 16 steps) on 16 vCPUs (AMD EPYC), summing to 3.2 min.", "r²SCAN+rVV10 single point with band energies, 3 runs (20 atoms, 90 k-points): from 21 s (bands at 35 k-points) to 42 s (bands at 141 k-points) on 16 vCPUs (AMD EPYC), summing to 90 s.", "r²SCAN+rVV10 single point with density of states (20 atoms, 48 k-points, 384-point k-mesh for the density of states): 30 s on 16 vCPUs (AMD EPYC).", "r²SCAN+rVV10+SOC single point with density of states (20 atoms, 48 k-points, 384-point k-mesh for the density of states): 3.7 min on 16 vCPUs (Intel Xeon).", "r²SCAN+rVV10+SOC single point with band energies (20 atoms, 48 k-points, bands at 14 k-points): 43 s on 16 vCPUs (AMD EPYC).", "Together these used 2.9 vCPU-hours."]}}